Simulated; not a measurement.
{"formula": "BiO(IO3)", "space_group": "Pca2_1", "property": "point defect", "of": {"defect": "Cl on O's site", "site": ["O", "4a", 0.1531, 0.7017, 0.227]}, "method": {"name": "r²SCAN+rVV10 supercell at one k-point, searched from several starting structures in PBEsol, corrected for its size, and set against HSE06's band edges", "program": "VASP 6.6.1, with our DFT code for the band edges and the permittivity, and pydefect 0.10.1 for the correction"}, "notes": ["Charges from +1 to −1 were calculated, in a supercell of 96 atoms whose images lie 11.4 Å apart. There, at one mean-value k-point, away from Γ, VASP relaxed 13 defect structures with PBEsol, and then, with r²SCAN+rVV10, the best at each charge that the defect held. A relaxation stops, often at its first step in the second functional, once it is predicted to gain under 4 meV more in the first or 8 meV in the second, and that gain is counted. One that runs out of steps may have up to 50 meV left. The size correction (after Kumagai and Oba) uses a static permittivity of 17 to 41 by axis. Of three sites it is on the one that is lowest at a charge of +1, by 0.32 and 0.36 eV in PBEsol. Its other charges were started only there, and on another site its levels may differ. Of the four sites that O has, only three were calculated.", "Only the nearest neighbours are listed, so longer bonds may be left out. In such a compound of Bi, HSE06's gap may be too wide as well as too narrow, and the levels' depths err with it. The edges' error also passes into the formation energies of charged states, and of those with a shallow or localised carrier.", "The remaining notes are on the crystal's structure and ground state.", "Without spin–orbit coupling, a wide gap in r²SCAN+rVV10 of an oxide of Bi is typically within about 10% of the measured edge of absorption.", "With spin–orbit coupling a gap in r²SCAN+rVV10 is usually too narrow, so it needn't be nearer the real one than the gap without."], "structure": {"cell": {"a": 5.621, "b": 11.016, "c": 5.702}, "sites": [["Bi", "4a", 0.016, 0.1102, 0], ["I", "4a", 0.0021, 0.368, 0.4776], ["O", "4a", 0.1177, 0.2189, 0.3859], ["O", "4a", 0.1531, 0.7017, 0.227], ["O", "4a", 0.2398, 0.001, 0.7359], ["O", "4a", 0.2418, 0.4315, 0.1342]], "relaxed_in": "r²SCAN+rVV10", "starting_structure": "a measured one from the Crystallography Open Database"}, "values": {"host_band_gap_eV": 3.54, "stable_charges": [1, -1], "transition_levels": [{"charges": "+1/-1", "above_valence_band_eV": 2.51, "below_conduction_band_eV": 1.03}], "formation_energy_with_fermi_level_at_valence_band_top_eV": {"+1": 0.54, "0": 3.17, "-1": 5.56}, "formation_energy_with_fermi_level_in_mid_gap_eV": 2.31, "growth_for_these_energies": {"chemical_potentials_from_elements_at_0_K_eV": {"Cl": -1.43, "O": -0.28}, "in_equilibrium_with": ["I₂ gas at 1000 K and 1 bar", "solid Bi₄O₇ from the Materials Project", "solid Bi₅O₈Cl (structure by analogy)"]}, "capture_of_a_carrier": {"charge_before": -1, "captures": "hole", "zero_phonon_line_eV": 2.38, "relaxation_energy_eV": 0.95, "mean_phonon_energy_meV": 43, "huang_rhys_factor": null, "classical_barrier_to_nonradiative_capture_eV": 0.54, "emission_peak_if_radiative_eV": 1.43, "emission_width_at_300_K_eV": 0.58}}, "ground_state": {"method": "r²SCAN+rVV10", "program": "our DFT code", "energy_above_hull_meV_per_atom": 0, "magnetic_order": "none"}, "notes_on_the_results": {"notes": ["Aligned by the mean electrostatic potential, HSE06's valence-band top lies 0.53 eV below r²SCAN+rVV10's, and its conduction-band bottom 0.27 eV above r²SCAN+rVV10's, whose gap is 2.74 eV with the supercell's settings. These values leave out spin–orbit coupling, which narrows the ground state's gap by 0.23 eV. Unless it is said below, a deep level stays put while those edges move, so its depth changes by that edge's shift.", "The level (+1/−1) takes more than one electron at once (negative U), and there the charge 0 lies 0.13 eV higher.", "At a charge of +1, it has 2 I at 2.59 to 2.75 Å, 1 Bi at 2.89 Å and 4 O at 2.93 to 3.11 Å, where O had 2 I at 1.84 to 2.54 Å, 4 O at 2.62 to 3.06 Å and 1 Bi at 2.76 Å. At a charge of −1, it has 3 I at 2.58 to 3.12 Å, 1 Bi at 2.75 Å and 7 O at 2.81 to 3.12 Å, where O had 2 I at 1.84 to 2.54 Å, 1 Bi at 2.76 Å and 3 O at 2.79 to 3.05 Å, and lies 1.3 Å off the site, and one O atom has moved 0.9 Å away from the defect's site.", "By these energies the crystal can't form from I₂ and O₂ at 1000 K and 1 bar (−1.06 eV for I and −1.10 eV for O), so the growth that needs the least of those gases is taken, whether or not it is the best.", "At a charge of −1 the defect can capture a hole from the valence-band top, which frees 2.38 eV. The atoms then move, by 8.9 amu^½ Å in mass-weighted distance, and give 0.95 eV to phonons, so the emission peaks at 1.43 eV. Of that relaxation, 0.24 eV is the correction for the cell's size, mostly for the ions' polarisation beyond it. The motion and its forces are only those within the cell. By the forces that set off that motion, the phonons' mean energy is 43 meV, and so the Huang–Rhys factor is 22. That makes the band 0.48 eV wide at half its height in the cold, and 0.58 eV at 300 K. The two states' parabolas cross 0.54 eV up, which is the classical barrier to capture without light. Any error in HSE06's gap passes into these energies. This capture is at the level (0/−1), 2.38 eV above the valence-band top and 1.16 eV below the conduction-band bottom. That isn't among the levels above, since the state at a charge of 0 misses being stable by 0.13 eV where it comes nearest. In that state, with one unpaired electron and 47% of the atoms' spin on one I, it has 2 I at 2.67 Å, 1 Bi at 2.79 Å and 7 O at 2.98 to 3.23 Å, where O had 2 I at 1.84 to 2.54 Å, 6 O at 2.62 to 3.26 Å and 1 Bi at 2.76 Å, and lies 0.4 Å off the site. Stiff modes rule the phonons' mean energy, and far softer ones the atoms' motion, so that Huang–Rhys factor can't be trusted. The hole is taken from its band's edge, though by this method it first traps itself in this crystal, by 0.35 eV, which would lower the zero-phonon line by as much. In our tests in GaN, this method's emission peaks were 0.15 to 0.9 eV too low."], "on_the_method": {"known_error": "Twenty donors' levels were 0.15 eV from measured ones on average, but the seven deeper than 0.1 eV were 0.4 off and the worst 1.4; formation energies were 0.5 eV off for Schottky and Frenkel pairs, nearly all in halides, and a like calculation of neutral oxygen vacancies was 0.8 eV off."}}, "run_times": {"this_property": ["Our DFT code, r²SCAN single point (24 atoms, 24 k-points): 15 s on 4 vCPUs (AMD EPYC).", "Our DFT code, r²SCAN single point (24 atoms, 120 k-points): 10 s on 16 vCPUs (AMD EPYC).", "Our DFT code, r²SCAN single point with band energies, 3 runs (24 atoms, 24 k-points): from 13 s (bands at 48 k-points) to 21 s (bands at 61 k-points) on 16 vCPUs, summing to 54 s.", "Our DFT code, HSE06 single point with band energies (24 atoms, 24 k-points, bands at 4 k-points): 2.8 min on 16 vCPUs (AMD EPYC).", "Our DFT code, r²SCAN single point with band energies (24 atoms, 75 k-points, bands at 4 k-points): 31 s on 4 vCPUs (AMD EPYC).", "Our DFT code, r²SCAN DFPT Γ-point phonons, permittivity and Born charges with their ground state (24 atoms, 24 k-points, further k-points of its own for the field's response): 1.8 min on 16 vCPUs (AMD EPYC).", "Our DFT code, r²SCAN DFPT Γ-point phonons with their ground state (24 atoms, 100 k-points): 3.3 min on 16 vCPUs (AMD EPYC).", "pydefect, finite-size charge corrections, 13 runs: 2 s each on 4 vCPUs (Intel Xeon), summing to 26 s.", "Its runs, timed or not, include those on the perfect crystal, and any on an element, but not those behind its hull of competing phases."]}}